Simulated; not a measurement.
{"formula": "Rb8Au5Cl", "space_group": "I-4", "property": "Mössbauer parameters", "of": {"nucleus": "197Au"}, "method": {"name": "r²SCAN", "program": "dft", "known_error": "Those of linear gold(I) were 11 to 38% too small, and those of square-planar gold(III) up to 1.9 mm/s off, most of all where the measured one is near zero."}, "notes": ["Spin–orbit coupling is left out, which can move the gradients at and beside Au. In our tests it moved some heavy elements' by next to nothing, and Bi's in Bi₂Se₃ by over half.", "The line was fitted to shifts from −1.47 to +2.45 mm/s, so one outside that range may be further off."], "caution": "Some of these results are doubtful; see the notes after them.", "values": {"sites": {"Au1": {"isomer_shift_mm_per_s": null, "quadrupole_splitting_mm_per_s": 0.12, "Vzz_1e21_V_per_m2": 1.14, "asymmetry": 0, "Vzz_axis": "along c"}, "Au2": {"isomer_shift_mm_per_s": null, "quadrupole_splitting_mm_per_s": 0.38, "Vzz_1e21_V_per_m2": 3.58, "asymmetry": 0.16, "Vzz_axis": "at 38° to its shortest bond (to Rb)"}}}, "structure": {"cell": {"a": 10.283, "c": 10.28}, "sites": [["Rb", "8g", 0.0723, 0.1816, 0.2979], ["Rb", "8g", 0.0746, 0.3264, 0.9505], ["Au", "2a", 0, 0, 0], ["Au", "8g", 0.125, 0.2497, 0.6238], ["Cl", "2c", 0, 0.5, 0.25]], "relaxed_in": "r²SCAN", "starting_structure": "a calculated one from the Alexandria database"}, "ground_state": {"method": "r²SCAN", "program": "dft", "energy_above_hull_meV_per_atom": 41, "magnetic_order": "none"}, "notes_on_the_results": {"notes": ["The parameters are for atoms at rest. Velocities are for the γ ray of 77.3 keV. The splitting has the sign of eQVzz, for the ground level's tabulated quadrupole moment Q of +547 mb (Stone, IAEA, INDC(NDS)-0833, 2021). A site's number counts its element's sites in the structure's order.", "At Au1 the isomer shift comes out as +7.70 mm/s.", "At Au1, a coarser mesh of k-points changes the quadrupole splitting by 0.01 mm/s.", "At Au2 the isomer shift comes out as +7.89 mm/s.", "By Löwdin's projections in the DFT code, Au1's d orbitals hold 9.95 electrons, and dxy + dx²−y² − (dxz + dyz)/2 − dz² is 0.00, with z along the axis of Vzz; Au2's d orbitals hold 9.95 electrons, and dxy + dx²−y² − (dxz + dyz)/2 − dz² is 0.00, with z along the axis of Vzz. These counts move charge from anions to cations, so they compare only between sites with like neighbours, and to about 0.03 electron. A positive imbalance makes Vzz more positive, but uneven p orbitals, which aren't counted, often outweigh it.", "The isomer shift is against a source in Pt, from the density at the nucleus by a straight line that is fitted to the measured shifts of 12 sites. It misses those by nearly a fifth of their range, so the shift isn't given as a value.", "The remaining notes are on the crystal's structure and ground state.", "The ground state's Fermi level lies about 0.2 eV above a gap of about 2.9 eV, with 2 electrons between them for every 14 atoms."]}, "run_times": {"this_property": ["r²SCAN single point with electric field gradients (14 atoms, 7×7×7 k-mesh): 1.8 min on 4 vCPUs (Intel Xeon).", "r²SCAN single point with electric field gradients on a coarser k-mesh as a check (14 atoms, 192 k-points): 1.7 min on 4 vCPUs (Intel Xeon).", "r²SCAN single point (14 atoms, 192 k-points): 35 s on 16 vCPUs (Intel Xeon).", "Together these used 23 vCPU-minutes."]}}